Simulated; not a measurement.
{"formula": "GaSiTe", "space_group": "R-3m", "property": "Seebeck coefficient against doping and temperature", "of": {"carriers": "electrons"}, "method": {"name": "Boltzmann equation at a constant relaxation time, on r²SCAN's bands with spin–orbit coupling and without rVV10", "program": "The DFT code and BoltzTraP2 26.3.1", "known_error": "In our tests on 18 doped crystals with gaps under 1 eV in r²SCAN, it missed 76 measured coefficients by 24 μV/K in the median, and nine in ten by under 100. Our checks add no k-points between the lines that a note describes, so a value can occasionally be off by several times what they show, above all where many bands cross near an edge, as in a supercell."}, "notes": ["Each mass is that of one parabolic band with as many electrons and the same conductivity or Seebeck coefficient. Those are of the electrons alone, and count the undoped crystal's own among them.", "The values without an axis are for grains of all orientations side by side.", "While one sign of carrier conducts, the coefficient depends on how the relaxation time changes with energy, and not on its length. The second set of values has scattering in proportion to the density of states, which in doped crystals missed measurements by more, nearly always falling short, and sometimes had the wrong sign.", "Doping only moves the Fermi level in the static crystal's bands, which is crude at 10²¹ per cm³. Phonon drag and polarons are left out, and whether the crystal can be so doped or so heated isn't calculated.", "The remaining notes are on the crystal's structure and ground state.", "Without spin–orbit coupling, a narrow gap in r²SCAN+rVV10 of a compound of Sb, Te, Hg or Tl can be too wide as well as too narrow."], "caution": "Some of these results are doubtful; see the notes after them.", "values": {"net_doping_per_cm3": [1e+18, 1e+19, 1e+20, 1e+21], "seebeck_coefficient_microvolt_per_K": {"300 K": [-482, -287, -117, -48], "600 K": [-584, -388, -204, -86], "900 K": [-398, -453, -268, -121]}, "seebeck_coefficient_with_scattering_by_density_of_states_microvolt_per_K": {"300 K": [-432, -238, -72, -21], "600 K": [-511, -319, -132, -30], "900 K": [21, -356, -184, -50]}, "seebeck_coefficient_by_axis_microvolt_per_K": {"a": {"300 K": [-486, -291, -122, -54], "600 K": [-596, -400, -217, -93], "900 K": [-544, -470, -282, -128]}, "c": {"300 K": [-475, -279, -104, -5], "600 K": [-550, -355, -164, -35], "900 K": [-71, -392, -213, -70]}}, "conductivity_over_relaxation_time_1e18_per_ohm_m_s": {"300 K": [0.1, 1.0, 9.6, 64], "600 K": [0.09, 0.9, 8.5, 62], "900 K": [0.12, 0.78, 7.4, 59]}, "conductivity_over_relaxation_time_by_axis_1e18_per_ohm_m_s": {"a": {"300 K": [0.11, 1.1, 10, 85], "600 K": [0.099, 0.99, 9.6, 82], "900 K": [0.13, 0.91, 8.9, 78]}, "c": {"300 K": [0.095, 0.94, 8.3, 22], "600 K": [0.072, 0.71, 6.2, 22], "900 K": [0.11, 0.51, 4.5, 21]}}, "undoped_seebeck_coefficient_microvolt_per_K": {"600 K": -61, "900 K": -55}, "undoped_seebeck_coefficient_with_scattering_by_density_of_states_microvolt_per_K": {"600 K": 422, "900 K": 302}, "undoped_seebeck_coefficient_by_axis_microvolt_per_K": {"a": {"600 K": -432, "900 K": -345}, "c": {"600 K": 325, "900 K": 278}}, "undoped_conductivity_over_relaxation_time_1e18_per_ohm_m_s": {"600 K": 0.0048, "900 K": 0.095}, "undoped_conductivity_over_relaxation_time_by_axis_1e18_per_ohm_m_s": {"a": {"600 K": 0.0036, "900 K": 0.076}, "c": {"600 K": 0.007, "900 K": 0.13}}, "undoped_carriers_of_each_sign_per_cm3": {"600 K": 2.6e+16, "900 K": 6e+17}, "fermi_level_above_the_conduction_band_bottom_eV": {"300 K": [-0.08, -0.02, 0.07, 0.27], "600 K": [-0.22, -0.1, 0.04, 0.26], "900 K": [-0.37, -0.21, -0.02, 0.24]}, "conductivity_mass_in_electron_masses": {"300 K": [0.27, 0.27, 0.29, 0.44], "600 K": [0.31, 0.31, 0.33, 0.46], "900 K": [0.36, 0.37, 0.38, 0.48]}, "seebeck_mass_in_electron_masses": {"300 K": [0.92, 0.92, 0.94, 1.6], "600 K": [1.0, 1.0, 1.1, 1.5], "900 K": [1.2, 1.2, 1.2, 1.5]}, "highest_power_factor_over_relaxation_time_1e10_W_per_m_K2_s": {"300 K": 15, "600 K": 46, "900 K": 86}, "doping_at_that_power_factor_per_cm3": {"300 K": 9e+20, "600 K": 8e+20, "900 K": 1e+21}, "seebeck_coefficient_at_that_power_factor_microvolt_per_K": {"300 K": -51, "600 K": -95, "900 K": -121}, "with_a_coefficient_of_at_least_100_microvolt_per_K": {"highest_power_factor_over_relaxation_time_1e10_W_per_m_K2_s": {"300 K": 13, "600 K": 46}, "doping_at_that_power_factor_per_cm3": {"300 K": 7e+19, "600 K": 7e+20}, "seebeck_coefficient_at_that_power_factor_microvolt_per_K": {"300 K": -139, "600 K": -101}}, "gap_of_these_bands_eV": 0.74}, "structure": {"cell": {"a": 3.982, "c": 34.869}, "sites": [["Ga", "6c", 0, 0, 0.2455], ["Si", "6c", 0, 0, 0.177], ["Te", "6c", 0, 0, 0.3841]], "relaxed_in": "r²SCAN+rVV10", "starting_structure": "a calculated one, made by putting other elements into a structure from the Materials Project or the Crystallography Open Database and relaxing it with the learned potential PET-OMat"}, "ground_state": {"method": "r²SCAN+rVV10", "program": "dft", "energy_above_hull_meV_per_atom": 25, "magnetic_order": "none"}, "notes_on_the_results": {"notes": ["The undoped crystal's own electrons and holes change the coefficient by 10 μV/K or more up to 10¹⁸ per cm³ at 900 K, and the second set's often at heavier doping and lower temperature too. Those values hang on the gap, and on giving electrons and holes the same relaxation time. r²SCAN usually makes a gap too narrow. HSE06 gives these bands a gap of 1.08 eV.", "The bands have a gap of 0.74 eV, against a gap of 0.82 eV without spin–orbit coupling.", "Within 0.3 eV of their bottom, the conduction bands have minima at a point near k = (0, 0.43, 0.55) (6 valleys) and at the zone-boundary point k = (0, 0.5, 1) (3 valleys, 0.25 eV higher). Here k is in the reciprocal axes of the conventional cell. Valleys with a barrier of under 15 meV between them count as one. Where two bands cross, the interpolation can make the crossing look like a valley.", "The sums count the calculated bands' states within 1.2 eV of the band edges, with BoltzTraP2's limit on the Fermi function's argument (fd._FD_XMAX) set to 60. For the second set, our script finds the mean squared velocity at each energy in bins of 0.005 meV, on up to eight randomly shifted k-meshes.", "BoltzTraP2 interpolated the bands from 1,106 k-points that symmetry leaves distinct, and misses further points near the edges by about 1 meV. The crystal's lattice planes lie up to 11.6 Å apart, so each k-point near a band edge was put on a line of 16 across the zone, at right angles to those planes. As a check, the sums were repeated with lines of half as many, and with a Fourier series that is smoother from one line to the next, each time with other random shifts. That changes the given tables of Seebeck coefficients and conductivities by 1% or less, with a coefficient's size taken as at least 86 μV/K and at most 500.", "The undoped values hang on the gap, and the coefficient above all on the assumption that electrons and holes have the same relaxation time. At 600 and 900 K the two sets disagree even in its sign, so the bands alone don't settle it. At 600 K they hold only for a perfect crystal, since a real one's defects can outnumber so few carriers. At 300 K so few carriers cross the gap that they aren't given.", "The highest power factor is sought among the dopings of 10¹⁷ to 10²¹ per cm³ that give the coefficient the carriers' own sign, and leave the Fermi level within 0.5 eV of the gap. At 900 K it is still rising at one of those limits. At 300 and 600 K its coefficient is under 100 μV/K in size, so the carriers' own conduction of heat would leave a poor thermoelectric."]}, "run_times": {"this_property": ["r²SCAN single point, 2 runs (6 atoms): 5 s (100 k-points) and 11 s (338 k-points) on 4 vCPUs (AMD EPYC).", "r²SCAN single point with band energies, 2 runs (6 atoms, 169 k-points): 7 s (bands at 14 k-points) and 13 s (bands at 89 k-points) on 4 vCPUs (AMD EPYC).", "r²SCAN+SOC single point with band energies, 4 runs (6 atoms, 128 k-points): from 9 s (bands at 118 k-points) to 17 s (bands at 99 k-points) on 16 vCPUs (Intel Xeon), summing to 52 s.", "r²SCAN+SOC single point with band energies, 4 runs (6 atoms, 128 k-points): from 2.0 min to 2.8 min (both of those: bands at 219 k-points) on 4 vCPUs (Intel Xeon), summing to 9.3 min.", "BoltzTraP2, band interpolation and Boltzmann transport, 3 runs (6 atoms, 7 bands): from 43 s to 68 s (both of those: 1,106 irreducible k-points) on 4 vCPUs (AMD EPYC), summing to 2.7 min.", "BoltzTraP2, band interpolation and search for valleys (6 atoms, 7 bands, 237 irreducible k-points): 18 s on 4 vCPUs (Intel Xeon).", "Together these used 65 vCPU-minutes."]}}